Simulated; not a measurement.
{"formula": "SrCr(PO4)2", "space_group": "P-1", "property": "electric field gradients and quadrupole couplings", "method": {"name": "r²SCAN+U (U = 1 eV on Cr)", "program": "dft", "known_error": "In our tests on 74 crystals, none a known magnet or with a U, 83 quadrupole couplings lay typically 10% from the measured ones, but small ones can be far off, and in four salts with nearly degenerate d orbitals Fe's Mössbauer splittings were mostly 1.6 to 3 times too large."}, "notes": ["The gradients are for atoms at rest. Vzz is the tensor's principal value of largest size. A coupling is the size of eQVzz/h, for the isotope's tabulated quadrupole moment Q (Stone, IAEA, INDC(NDS)-0833, 2021). A site's number counts its element's sites in the structure's order.", "The gradients are those of the magnetic state, whose order, uneven filling of the orbitals or slight distortion can give a site a gradient or an asymmetry that the structure's symmetry forbids. Where it makes a site's atoms differ, the largest is given. An NQR line leaves out the hyperfine field of that order, which would split it.", "The remaining notes are on the crystal's structure and ground state.", "r²SCAN+U can choose the wrong magnetic order, or give one to a crystal that really has none."], "caution": "Some of these results are doubtful; see the notes after them.", "values": {"sites": {"Sr": {"Vzz_1e21_V_per_m2": -4.16, "asymmetry": 0.8, "isotope": "87Sr", "quadrupole_coupling_size_MHz": 30.7, "highest_NQR_line_MHz": 4.84}, "Cr": {"Vzz_1e21_V_per_m2": 6.91, "asymmetry": 0.41, "isotope": "53Cr", "quadrupole_coupling_size_MHz": 25.1, "highest_NQR_line_MHz": 12.9}, "P1": {"Vzz_1e21_V_per_m2": -4.03, "asymmetry": 0.99}, "P2": {"Vzz_1e21_V_per_m2": -4.48, "asymmetry": 0.35}, "O1": {"Vzz_1e21_V_per_m2": 9.19, "asymmetry": 0.69, "Vzz_axis": "at 17° to its shortest bond (to P)", "isotope": "17O", "quadrupole_coupling_size_MHz": 5.69, "highest_NQR_line_MHz": 1.58}, "O2": {"Vzz_1e21_V_per_m2": 7.04, "asymmetry": 0.56, "Vzz_axis": "towards a neighbouring P", "isotope": "17O", "quadrupole_coupling_size_MHz": 4.36, "highest_NQR_line_MHz": 1.24}, "O3": {"Vzz_1e21_V_per_m2": 9.02, "asymmetry": 0.48, "Vzz_axis": "at 18° to its shortest bond (to P)", "isotope": "17O", "quadrupole_coupling_size_MHz": 5.58, "highest_NQR_line_MHz": 1.61}, "O4": {"Vzz_1e21_V_per_m2": 9.38, "asymmetry": 0.95, "Vzz_axis": "towards a neighbouring P", "isotope": "17O", "quadrupole_coupling_size_MHz": 5.81, "highest_NQR_line_MHz": 1.55}, "O5": {"Vzz_1e21_V_per_m2": 8.24, "asymmetry": 0.23, "Vzz_axis": "towards a neighbouring P", "isotope": "17O", "quadrupole_coupling_size_MHz": 5.1, "highest_NQR_line_MHz": 1.51}, "O6": {"Vzz_1e21_V_per_m2": 7.53, "asymmetry": 0.38, "Vzz_axis": "towards a neighbouring P", "isotope": "17O", "quadrupole_coupling_size_MHz": 4.66, "highest_NQR_line_MHz": 1.36}, "O7": {"Vzz_1e21_V_per_m2": 6.56, "asymmetry": 0.72, "Vzz_axis": "at 29° to its shortest bond (to P)", "isotope": "17O", "quadrupole_coupling_size_MHz": 4.06, "highest_NQR_line_MHz": 1.12}, "O8": {"Vzz_1e21_V_per_m2": 8.05, "asymmetry": 0.98, "isotope": "17O", "quadrupole_coupling_size_MHz": 4.98, "highest_NQR_line_MHz": 1.32}}}, "structure": {"cell": {"a": 5.378, "b": 6.86, "c": 9.006, "alpha": 107.98, "beta": 99.97, "gamma": 99.22}, "sites": [["Sr", "2i", 0.2164, 0.248, 0.4608], ["Cr", "2i", 0.1446, 0.8474, 0.0709], ["P", "2i", 0.1116, 0.5397, 0.2575], ["P", "2i", 0.3663, 0.0423, 0.8073], ["O", "2i", 0.0786, 0.3751, 0.0875], ["O", "2i", 0.1018, 0.5272, 0.6684], ["O", "2i", 0.086, 0.756, 0.2333], ["O", "2i", 0.1419, 0.9764, 0.8861], ["O", "2i", 0.2484, 0.0153, 0.6361], ["O", "2i", 0.3732, 0.5622, 0.3607], ["O", "2i", 0.4159, 0.0886, 0.1914], ["O", "2i", 0.4577, 0.7441, 0.0768]], "relaxed_in": "r²SCAN+U (U = 1 eV on Cr)", "starting_structure": "a calculated one from the Alexandria database"}, "ground_state": {"method": "r²SCAN+U", "program": "dft", "energy_above_hull_meV_per_atom": 113, "magnetic_order": "ferromagnetic", "kind_of_order_is_decided_in_this_method": false}, "notes_on_the_results": {"notes": ["By Löwdin's projections, O1's p orbital along the axis of Vzz holds 1.53 electrons, and the two across it 1.72 each on average; O3's p orbital along the axis of Vzz holds 1.52 electrons, and the two across it 1.72 each on average; O4's p orbital along the axis of Vzz holds 1.55 electrons, and the two across it 1.77 each on average. These counts move charge from anions to cations, so they compare only between sites with like neighbours, and to about 0.03 electron. In our tests such counts followed large changes of a gradient, but not always those of about 10%.", "Where the asymmetry is near 1, Vzz's sign and axis say little.", "The remaining notes are on the crystal's structure and ground state.", "Another structure of this formula, one from OQMD in space group C2/m, lies 103 meV per atom below the crystal.", "The magnetic order is undecided, since the lowest states are too close to rank with confidence.", "The gap depends on the order: in r²SCAN+U and on the same k-points, another state, with opposed spins and no net moment, has a gap that is 0.05 eV wider.", "The electrons with a U may settle in several states, and this is the lowest that a search found in this cell.", "In our tests on oxides of tetravalent or pentavalent Cr, so narrow a gap in r²SCAN with a U was typically a quarter of HSE06's. So it may be several times too narrow, though the only one that we could set against measurement was too wide."]}, "run_times": {"this_property": ["r²SCAN+U single point with electric field gradients (24 atoms, 144 k-points, spin-polarised): 31 s on 16 vCPUs (AMD EPYC).", "r²SCAN+U single point (24 atoms, 144 k-points, spin-polarised): 38 s on 16 vCPUs (AMD EPYC).", "Together these used 18 vCPU-minutes."]}}